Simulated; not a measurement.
{"formula": "Pd2Pt2Au3", "space_group": "C2/m", "property": "plasma frequency and Fermi velocity", "method": {"name": "r²SCAN", "program": "The DFT code and BoltzTraP2 26.3.1", "known_error": "In our tests on 28 metals, its plasma frequencies missed the measured ones by 13% in the median and were mostly too high, most of all in the magnets Fe and FeSn, at 1.7 and 2.6 times the measured."}, "notes": ["BoltzTraP2 interpolated the bands from 10473 irreducible k-points. The sums over the Fermi surface are at 300 K, without spin–orbit coupling. The plasma frequency is Drude's, unscreened. All electrons are taken to have one mean free path λ, which isn't calculated. Correlations that make electrons heavier are left out."], "structure": {"cell": {"a": 8.874, "b": 3.971, "c": 6.472, "beta": 99.28}, "sites": [["Pd", "4i", 0.4299, 0, 0.2931], ["Pt", "4i", 0.1429, 0, 0.4341], ["Au", "2a", 0, 0, 0], ["Au", "4i", 0.2861, 0, 0.8533]], "relaxed_in": "r²SCAN", "starting_structure": "a calculated one from the Alexandria database"}, "values": {"plasma_frequency_eV": 4.88, "rms_fermi_velocity_1e5_m_per_s": 4.89, "resistivity_times_mean_free_path_1e-16_ohm_m2": 12.1, "lowest_plasma_frequency_eV": 4.04, "highest_plasma_frequency_eV": 5.6, "resistivity_times_mean_free_path_along_best_axis_1e-16_ohm_m2": 10.5, "resistivity_times_mean_free_path_along_worst_axis_1e-16_ohm_m2": 16.2}, "ground_state": {"method": "r²SCAN", "program": "dft", "energy_above_hull_meV_per_atom": 45, "magnetic_order": "none"}, "notes_on_the_results": {"notes": ["The plasma frequency is 5.60 eV at 2° from the normal to the ab plane, 4.88 along b and 4.04 at 2° from a, with a root mean square of 4.88. On their own k-mesh, these sums have 0.61 states per eV and atom at the Fermi level.", "The resistivity times λ is 10.5 × 10⁻¹⁶ Ω m² along b, 11.1 at 2° from the normal to the ab plane and 16.2 at 2° from a, with a harmonic mean of 12.1."]}, "run_times": {"this_property": ["r²SCAN single point with band energies, 20 runs (7 atoms, 400 k-points): from 7 s (bands at 199 k-points) to 22 s (bands at 1,164 k-points) on 16 vCPUs (AMD EPYC), summing to 5.4 min.", "BoltzTraP2, band interpolation and Boltzmann transport, 3 runs (7 atoms, 7 bands): from 10 s (199 irreducible k-points) to 17 s (1,413 irreducible k-points) on 4 vCPUs (Intel Xeon), summing to 39 s.", "BoltzTraP2, band interpolation and Boltzmann transport, 2 runs (7 atoms, 7 bands): 44 s (3,784 irreducible k-points) and 5.0 min (10,473 irreducible k-points) on 32 vCPUs (AMD EPYC).", "Together these used 4.5 vCPU-hours."]}}